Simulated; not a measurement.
{"formula": "TeSe5", "space_group": "C2", "property": "point defect", "of": {"defect": "Sb on Se's site", "site": ["Se", "2b", 0, 0.9516, 0.5]}, "method": {"name": "HSE06 supercell at one k-point, with the atoms held where r²SCAN+rVV10 left them after a search in PBEsol, and corrected for its size", "program": "VASP 6.6.1, with our DFT code for the band gap and the permittivities, and pydefect 0.10.1 for the correction", "known_error": "Only two deep acceptors' levels were checked, which were 0.06 and 0.13 eV deeper than measured."}, "notes": ["Charges from +1 to −1 were calculated, in a supercell of 48 atoms whose images lie 11.4 Å apart. There, at one mean-value k-point, away from Γ, VASP relaxed eleven defect structures with PBEsol, and then, with r²SCAN+rVV10, the best at each charge that the defect held. A relaxation stops, often at its first step in the second functional, once it is predicted to gain under 4 meV more in the first or 8 meV in the second, and that gain is counted. One that runs out of steps may have up to 50 meV left. The size correction (after Kumagai and Oba) uses a static permittivity of 12.1 to 19.0 by axis. Of three sites it is on the one that is lowest at a charge of −1, by 0.10 and 0.17 eV in PBEsol. Its other charges were started only there, and on another site its levels may differ. Of the five sites that Se has, only three were calculated.", "Only the nearest neighbours are listed, so longer bonds may be left out.", "The remaining notes are on the crystal's structure and ground state.", "Without spin–orbit coupling, a narrow gap in r²SCAN+rVV10 of a compound of Sb, Te, Hg or Tl can be too wide as well as too narrow."], "caution": "Some of these results are doubtful; see the notes after them.", "values": {"host_band_gap_eV": 1.38, "stable_charges": [0, -1], "transition_levels": [{"charges": "0/-1", "above_valence_band_eV": null, "below_conduction_band_eV": null}]}, "structure": {"cell": {"a": 7.542, "b": 4.278, "c": 10.382, "beta": 90.66}, "sites": [["Te", "2a", 0, 0, 0], ["Se", "2b", 0, 0.9516, 0.5], ["Se", "4c", 0.1146, 0.6126, 0.3391], ["Se", "4c", 0.1149, 0.6164, 0.824]], "relaxed_in": "r²SCAN+rVV10", "starting_structure": "a calculated one, made by putting other elements into a structure from the Materials Project or the Crystallography Open Database and relaxing it with the learned potential PET-OMat"}, "ground_state": {"method": "r²SCAN+rVV10", "program": "our DFT code", "energy_above_hull_meV_per_atom": 1, "magnetic_order": "none"}, "notes_on_the_results": {"notes": ["VASP then ran HSE06 on two of the defect's structures and on the perfect cell, with the atoms held. Those are the states that were stable in r²SCAN or might become so, and the hybrid hasn't tested any other charge. The valence-band top is the perfect cell's highest level, moved by r²SCAN's step from its k-point to the true top, and the gap of 1.4 eV is HSE06's by our DFT code. These values leave out spin–orbit coupling, which narrows the ground state's gap by 0.03 eV.", "A carrier is widely spread in the hybrid. In so small a cell its exchange with itself and the size correction then make its level too deep, so that isn't settled. In our tests such acceptors came out 0.15 to 0.35 eV deeper than measured.", "As the Fermi level rises through the gap, the defect's charge goes from 0 to −1. (0/−1) isn't settled, and came out 0.51 eV above the valence-band top and 0.87 eV below the conduction-band bottom. No positive state was found to be stable in the gap.", "Counting from the valence-band top, the study from r²SCAN+rVV10's energies, in the same gap, has (0/−1) shallow, about 0.023 eV from the valence-band top by a hydrogen-like model.", "At a charge of −1, it has 4 Se at 2.63 to 2.91 Å, where Se had 2 Se at 2.38 Å, and lies 0.3 Å off the site. At a charge of 0, with one unpaired electron and 36% of the atoms' spin on one Se, it has 5 Se at 2.62 to 3.19 Å, where Se had 2 Se at 2.38 Å, and lies 0.3 Å off the site.", "At a charge of 0 a carrier has a wide orbital, which in so small a cell gains up to 0.10 eV too much by exchange with itself, so it may be bound that much less.", "The remaining notes are on the crystal's structure and ground state.", "The crystal's relaxation began in space group P1 with 6 atoms in the primitive cell, and ended within 0.03 Å of the higher symmetry of space group C2."]}, "run_times": {"this_property": ["Our DFT code, r²SCAN single point, 2 runs (6 atoms): 14 s (60 k-points) and 28 s (252 k-points) on 4 vCPUs (Intel Xeon).", "Our DFT code, r²SCAN single point with band energies, 5 runs (6 atoms): from 8 s (60 k-points, bands at 15 k-points) to 53 s (60 k-points, bands at 166 k-points) on 4 vCPUs, summing to 2.1 min.", "Our DFT code, HSE06 single point with band energies (6 atoms, 96 k-points, bands at 7 k-points): 2.3 min on 16 vCPUs (Intel Xeon).", "Our DFT code, r²SCAN DFPT Γ-point phonons, permittivity and Born charges with their ground state (6 atoms, 168 k-points, 1,014-point k-mesh for the density and further k-points of its own for the field's response): 5.0 min on 16 vCPUs (Intel Xeon).", "pydefect, finite-size charge corrections, 11 runs: 2 to 3 s each on 4 vCPUs (AMD EPYC), summing to 25 s.", "Its runs, timed or not, include those on the perfect crystal, and the semilocal search for the defect's structures."]}}